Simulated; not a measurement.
{"formula": "Y3AgSn3", "space_group": "C2/m", "property": "relaxed structure and formation energy", "method": {"name": "r²SCAN", "program": "dft", "known_error": "On alloys and other crystals with few anions or none in our tests, it missed measured formation enthalpies by 0.05 eV per atom and volumes by 1.5% on average. Its competing phases and elements may have used any of our builds. Put on one zero, their energies agreed within 0.13 meV per atom in nine of ten, but about one magnetic run in fifty ended in another state."}, "notes": ["A learned potential took the relaxation's first steps, and DFT finished it. No distortion of lower symmetry was looked for, except any that an order of spins or orbitals brings, so the crystal may be unstable against one.", "The values with spin–orbit coupling rest on a further run, with no atom moved. All the others leave it out.", "The hull is built from a list of measured and predicted phases of these elements, in the same method. Most of those were relaxed by a learned potential and then loosely by DFT, which in a few left the potential's cell as it was.", "In our tests the cohesive energies of 22 transition metals missed by 0.4 eV per atom on average, and a compound carries its elements' errors in proportion.", "The states at the Fermi level are averaged over about 0.1 eV.", "A label such as Y1 counts that element's sites, in the structure's order.", "The formation energy is relative to hcp Y (ferromagnetic in r²SCAN, unlike the real metal; the moments lower that metal by about 40 meV per Y atom), fcc Ag and grey Sn.", "Our list of phases has no other structure of this formula, so none was compared.", "r²SCAN puts grey tin, the reference for Sn, about 0.1 eV per atom too far below white tin, the metal (against the real difference in Mehl et al., arXiv:2010.07168). So a metal's formation energy can be about 0.1 eV too high for each Sn atom, as our fit to measured intermetallics also finds, with a wide scatter. That changes its energy above the hull only where elemental Sn is a competing phase."], "values": {"formation_energy_eV_per_atom": -0.73, "energy_above_hull_meV_per_atom": 43, "cohesive_energy_eV_per_atom": 4.3, "band_gap_eV": 0.0, "states_at_fermi_level_per_eV_per_atom": 0.49, "unenhanced_sommerfeld_coefficient_mJ_per_K2_per_mol_of_atoms": 1.15, "density_g_per_cm3": 6.68, "volume_Å3_per_atom": 25.94, "magnetic_order": "none", "formation_energy_with_spin_orbit_eV_per_atom": -0.731, "band_gap_with_spin_orbit_eV": 0.0, "states_at_fermi_level_with_spin_orbit_per_eV_per_atom": 0.49, "dimensions_of_bonding": 3, "is_polar": false, "nearest_neighbours_Å": {"Ag–Sn": 2.72, "Sn–Sn": 2.93, "Y–Sn": 3.09}, "neighbours": {"Y1": "7 Sn at 3.16 to 3.60 Å, 4 Ag (2 at 3.20, 1 at 3.45 and 1 at 3.57 Å) and 2 Y at 3.79 and 3.80 Å", "Y2": "7 Sn at 3.09 to 3.46 Å and 2 Y at 3.69 and 3.71 Å", "Y3": "6 Sn at 3.13 to 3.40 Å, 2 Ag at 3.35 Å and 2 Y at 3.71 and 3.79 Å", "Ag": "4 Sn (2 at 2.72, 1 at 2.79 and 1 at 2.94 Å) and 6 Y at 3.20 to 3.57 Å", "Sn1": "3 Ag (2 at 2.72 and 1 at 2.94 Å), 1 Sn at 2.93 Å and 6 Y at 3.17 to 3.60 Å", "Sn2": "2 Sn at 2.98 and 3.06 Å and 7 Y at 3.09 to 3.46 Å", "Sn3": "1 Ag at 2.79 Å, 1 Sn at 2.98 Å and 7 Y (3 at 3.16, 2 at 3.18 and 2 at 3.40 Å)"}, "shortest_distances_of_other_pairs_Å": {"Ag–Ag": 3.9}, "lowest_mixture_of_other_formulas": [{"formula": "YSn", "space_group": "Cmcm", "share_of_atoms": 0.571, "formation_energy_eV_per_atom": -0.853, "structure_is_by_analogy": true}, {"formula": "YAgSn", "space_group": "P6_3mc", "share_of_atoms": 0.429, "formation_energy_eV_per_atom": -0.666, "structure_is_from": "the Materials Project"}], "energy_above_that_mixture_meV_per_atom": 43}, "structure": {"cell": {"a": 11.371, "b": 4.56, "c": 14.83, "beta": 109.18}, "sites": [["Y", "4i", 0.0313, 0, 0.3818], ["Y", "4i", 0.0985, 0, 0.9227], ["Y", "4i", 0.2354, 0, 0.225], ["Ag", "4i", 0.2683, 0, 0.6106], ["Sn", "4i", 0.3654, 0, 0.4499], ["Sn", "4i", 0.3706, 0, 0.9242], ["Sn", "4i", 0.4841, 0, 0.7694]], "relaxed_in": "r²SCAN", "before_relaxation": {"source": "a calculated one from the Alexandria database", "space_group": "C2/m", "cell": {"a": 11.39, "b": 4.585, "c": 14.819, "beta": 108.88}, "sites": [["Y", "4i", 0.0297, 0, 0.3812], ["Y", "4i", 0.0987, 0, 0.9224], ["Y", "4i", 0.2335, 0, 0.2246], ["Ag", "4i", 0.2686, 0, 0.6122], ["Sn", "4i", 0.365, 0, 0.45], ["Sn", "4i", 0.3714, 0, 0.9249], ["Sn", "4i", 0.4868, 0, 0.7699]]}}, "notes_on_the_results": {"notes": ["No lower state came from starting with parallel or opposed spins."]}, "run_times": {"relaxation_and_ground_state": ["The learned potential PET-MAD, first guess at the structure, which DFT may not use (14 atoms): 13 s on 4 vCPUs (Intel Xeon).", "r²SCAN single point, 2 runs (14 atoms): 16 s (108 k-points, light settings) and 55 s (36 k-points, spin-polarised) on 4 vCPUs (AMD EPYC).", "r²SCAN single point, 11 runs: from 6 s (14 atoms, 120 k-points, light settings) to 86 s (28 atoms, 60 k-points, spin-polarised, light settings) on 16 vCPUs (AMD EPYC), summing to 4.8 min.", "r²SCAN relaxation (14 atoms, 120 k-points, 5 steps): 21 s on 16 vCPUs (AMD EPYC).", "r²SCAN single point with band energies (14 atoms, 144 k-points, bands at 215 k-points): 32 s on 16 vCPUs (AMD EPYC).", "r²SCAN single point with density of states (14 atoms, 64 k-points, 512-point k-mesh for the density of states): 14 s on 16 vCPUs (AMD EPYC).", "r²SCAN+SOC single point with density of states (14 atoms, 64 k-points, 512-point k-mesh for the density of states): 84 s on 16 vCPUs (AMD EPYC).", "Together these used 2.0 vCPU-hours."]}}